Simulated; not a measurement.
{"formula": "LaFeGe2", "space_group": "P-1", "property": "Bader charges", "method": {"name": "r²SCAN, with Bader's analysis of the density", "program": "our DFT code", "known_error": "In our tests on over 100 crystals, our DFT code's and VASP's mean charges of an element differed by 0.01 e in the median, and by about 0.3 e at most, in perchlorates, where our DFT code's match a calculation with all the electrons."}, "notes": ["Sites are numbered by element in the order of the structure's list, and are given only where an element's atoms differ by 0.05 e or more.", "A Bader charge is not an oxidation state: in a salt it's usually smaller, and in an alloy it also counts how the atoms share the space.", "Our own script averages the atoms' charges, and gives any maximum of the density on a bond between two like atoms of a non-metal or metalloid to those atoms.", "Electrons between the atoms, as in an electride, count as an atom's unless the density has a maximum there.", "The remaining notes are on the crystal's structure and ground state.", "r²SCAN puts the magnetic metals Cr, Fe and Co too low in energy beside many of their compounds, so one that has been made can seem unstable, most of all where that element is among its competing phases.", "A non-collinear magnetic order, of which none was calculated, may be lower.", "r²SCAN can give a metal moments that are too large, or that the real one lacks, and can choose the wrong order."], "values": {"mean_charges_e": {"La": 1.5, "Fe": 0.02, "Ge": -0.76}, "charges_of_unlike_sites_e": {"Ge1": -0.89, "Ge2": -0.63}, "mean_basin_volumes_Å3": {"La": 22.3, "Fe": 14.2, "Ge": 22.2}}, "structure": {"cell": {"a": 4.326, "b": 4.471, "c": 8.642, "alpha": 104.27, "beta": 90.05, "gamma": 90.25}, "sites": [["La", "2i", 0.2481, 0.1146, 0.2102], ["Fe", "2i", 0.2233, 0.3611, 0.6244], ["Ge", "2i", 0.2462, 0.4507, 0.909], ["Ge", "2i", 0.2699, 0.7862, 0.5003]], "relaxed_in": "r²SCAN", "starting_structure": "a calculated one from the Alexandria database"}, "ground_state": {"method": "r²SCAN", "program": "our DFT code", "energy_above_hull_meV_per_atom": 45, "magnetic_order": "antiferromagnetic"}, "notes_on_the_results": {"notes": ["The remaining notes are on the crystal's structure and ground state.", "The crystal's relaxation began in space group P2_1/m with 8 atoms in the primitive cell, and didn't keep that symmetry."]}, "run_times": {"this_property": ["Our DFT code, r²SCAN single point with Bader charges (16 atoms, 288 k-points, spin-polarised): 77 s on 16 vCPUs (AMD EPYC)."]}}